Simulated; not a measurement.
{"formula": "FePdSbO6", "space_group": "P-31c", "property": "Mössbauer parameters", "of": {"nucleus": "121Sb"}, "method": {"name": "r²SCAN", "program": "dft", "known_error": "In our tests its isomer shifts missed 16 measured ones by 0.5 mm/s on average, and its quadrupole couplings missed 83 measured ones of various elements, three of them Sb's, by 10% in the median."}, "notes": ["Those differ slightly, which adds to the error of any difference between the runs, and can by itself fail a check.", "The parameters are for atoms at rest. Velocities are for the γ ray of 37.13 keV. They are calculated without the U, on the structure and in the magnetic order that r²SCAN+U gave. The coupling is eQVzz, for the ground level's tabulated quadrupole moment Q of −543 mb (Stone, IAEA, INDC(NDS)-0833, 2021).", "The hyperfine field rests on the calculated magnetic order, leaves out its orbital and dipolar parts, and isn't given as a value. At Sb in Pd₂MnSb it was 15% too large (Phys. Rev. C 13, OSTI 7362589).", "The isomer shift is against InSb, from the density at the nucleus by a straight line that is fitted to the measured shifts of 16 sites. In our tests that line put InSb itself at +0.47 mm/s, and not at zero. How well it ranks similar crystals hasn't been tested.", "Spin–orbit coupling is left out, which can move the gradients at and beside Sb. In our tests it moved some heavy elements' by next to nothing, and Bi's in Bi₂Se₃ by over half.", "The gradients are those of the magnetic state, whose order, uneven filling of the orbitals or slight distortion can give a site a gradient or an asymmetry that the structure's symmetry forbids.", "The remaining notes are on the crystal's structure and ground state.", "In our tests on oxides, the gap in r²SCAN with a U missed measured ones by 0.5 eV on average, and was about as often too wide as too narrow.", "r²SCAN+U can choose the wrong magnetic order, or give one to a crystal that really has none."], "values": {"sites": {"Sb": {"isomer_shift_mm_per_s": 7.25, "quadrupole_coupling_mm_per_s": -2.35, "Vzz_1e21_V_per_m2": 5.37, "asymmetry": 0, "Vzz_axis": "along c", "contact_hyperfine_field_T": null}}}, "structure": {"cell": {"a": 5.09, "c": 8.726}, "sites": [["Fe", "2b", 0, 0, 0], ["Pd", "2c", "1/3", "2/3", 0.25], ["Sb", "2d", "2/3", "1/3", 0.25], ["O", "12i", 0.001, 0.3402, 0.6275]], "relaxed_in": "r²SCAN+U (U = 2.5 eV on Fe)", "starting_structure": "a calculated one from the Alexandria database"}, "ground_state": {"method": "r²SCAN+U", "program": "dft", "energy_above_hull_meV_per_atom": 60, "magnetic_order": "antiferromagnetic"}, "notes_on_the_results": {"notes": ["At Sb the calculation gives a contact hyperfine field of zero.", "By Löwdin's projections, Sb's valence shell holds 1.02 s and 1.76 p electrons, of which the p orbital along the axis of Vzz holds 0.57 electrons, and the two across it 0.60 each on average. These counts move charge from anions to cations, so they compare only between sites with like neighbours, and to about 0.03 electron. In our tests an imbalance of under 0.2 electron followed the gradient poorly. In a few test crystals an s electron was worth about −19 mm/s of shift, and a p electron +1."]}, "run_times": {"this_property": ["r²SCAN single point (18 atoms, 48 k-points, spin-polarised): 21 s on 4 vCPUs (Intel Xeon).", "r²SCAN single point (18 atoms, 320 k-points, spin-polarised): 14 s on 16 vCPUs (AMD EPYC).", "r²SCAN single point with electric field gradients (18 atoms, 320 k-points, spin-polarised): 20 s on 16 vCPUs (AMD EPYC).", "r²SCAN single point (18 atoms, 320 k-points, spin-polarised): 28 s on 16 vCPUs (AMD EPYC).", "Together these used 18 vCPU-minutes."]}}